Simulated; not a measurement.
{"material": "amorphous Ge₃₆As₁₃Te₅₁", "family": "selector and phase-change alloys", "design": {"base": "Te", "second": "Ge", "second_percent": 36, "third": "As", "third_percent": 13, "fourth": null, "fourth_percent": 0}, "nominal_atomic_percent": {"As": 13.0, "Ge": 36.0, "Te": 51.0}, "method": "One cell of this glass, which learned potentials quenched from the melt and DFT then relaxed. One cell's values scatter about the glass's. The melts were cooled under a load, which was chosen to bring six trial glasses near their measured densities. So fast a quench leaves more disorder than a real glass has, and the composition may really crystallise or unmix. VASP then calculated the cells in r²SCAN+rVV10 at one k-point, without spin. A cell counts as relaxed if no force is over 0.15 eV/Å. A learned potential proposes how the ions follow a strain or a field, and directions in which it slides are pinned. That can leave one cell's modulus a fifth too high. The moduli are Voigt's averages, an upper bound. Neighbours are counted within 0.4 Å of the sum of their covalent radii but not across four-membered rings, and their means are over the atoms. The mean bond length averages each kind of bond's median. The formation energy is from the elements' crystals and molecules, whose runs had their own cutoff and k-meshes, with no correction. The electrons' responses are plain r²SCAN's. The spectrum is of independent electrons on a finer mesh, with the empty bands raised by HSE06's shift. Tauc's line is fitted where α is 100,000 to 400,000 per cm. The index is at 1550 nm, from that spectrum alone. The index leaves out the defects' absorption, below the Tauc gap or under 0.25 eV in r²SCAN. A nearly gapless cell's index can be a fifth from the others'.", "check_against_measurements": {"summary": "Against measurements on chalcogenide films and glasses, this method's mean error, and its root-mean-square error in a change, were: density 3% low and 4% (32 cases, and 1 with no value); Young's modulus 14% low and 20% (32 cases); index 7% high and 11% (18 cases); dielectric constant κ 4% high and 24% (8 cases, and 2 with no value); Tauc gap 22% low and 29% (27 cases). Over amorphous materials of all sorts, they were 1% high and 2% for 50 bond lengths, and 1% high and 13% for 53 coordination numbers. Between like materials the Tauc gap did no better than predicting no change. There were too few cases to judge dielectric constant κ. No formation energy or thermal conductivity was compared.", "properties": {"density": {"bar": "met", "least_change_taken_as_resolved": "10%"}, "Young's modulus": {"bar": "missed, with an error in a change of 20%, against a bar of 13% and 44% for predicting no change", "least_change_taken_as_resolved": "22%"}, "refractive index": {"bar": "missed, with an error in a change of 11%, against a bar of 3.5% and 22% for predicting no change", "least_change_taken_as_resolved": "13%"}, "mean bond length": {"bar": "missed, with an error in a change of 2.7% among films, against a bar of 2% and 22% for predicting no change", "least_change_taken_as_resolved": "4%"}, "mean coordination number": {"bar": "missed, with an error in a change of 13% (15% among films), against a bar of 10% and 69% for predicting no change", "least_change_taken_as_resolved": "17%"}}, "failed": {"Tauc gap, between like materials": "an error in a change of 29%, against a bar of 9% and 24% for predicting no change"}}, "atoms_in_the_cell": {"As": 12, "Ge": 35, "Te": 49}, "density_g_per_cm3": 5.308, "youngs_modulus_gpa": 23.414, "mean_coordination": 2.917, "mean_bond_length_angstrom": 2.671, "formation_energy_ev_per_atom": 0.072, "static_dielectric_constant": 26.844, "refractive_index": 4.625, "tauc_gap_ev": 0.607, "bulk_modulus_gpa": 20.343, "shear_modulus_gpa": 8.949, "electronic_dielectric_constant": 16.16, "hse06_gap_between_levels_at_gamma_ev": 0.707, "failures": [], "structure_from_the_learned_potential": {"cubic_cell_side_angstrom": 14.399, "positions_angstrom": {"As": [[4.636, 7.554, 7.626], [3.623, 8.956, 4.052], [12.272, 13.943, 12.329], [13.155, 0.487, 7.052], [7.266, 13.086, 10.984], [1.658, 7.531, 4.743], [2.579, 11.196, 4.331], [10.745, 3.348, 10.411], [1.925, 3.395, 5.676], [5.48, 0.33, 11.608], [4.85, 13.548, 5.489], [3.596, 11.694, 6.59]], "Ge": [[6.114, 3.091, 12.481], [11.276, 5.89, 3.165], [13.496, 2.422, 2.637], [11.681, 1.736, 13.29], [2.911, 5.441, 4.589], [3.347, 13.716, 10.798], [12.491, 12.928, 8.459], [8.419, 13.601, 3.751], [0.607, 0.533, 3.429], [12.91, 6.903, 6.241], [3.951, 3.063, 7.123], [12.75, 6.229, 12.135], [5.035, 6.051, 5.678], [0.345, 5.994, 1.098], [13.037, 8.989, 7.741], [6.63, 4.769, 2.468], [7.075, 11.768, 13.138], [4.263, 6.5, 13.62], [14.16, 10.915, 1.283], [5.296, 10.013, 12.131], [10.364, 6.969, 9.321], [7.424, 1.08, 0.337], [11.325, 9.028, 0.7], [4.849, 9.559, 6.152], [7.561, 8.321, 0.059], [8.832, 5.872, 5.656], [7.187, 12.874, 5.776], [14.245, 0.059, 11.03], [7.031, 6.629, 11.05], [8.366, 10.382, 8.554], [3.33, 11.829, 0.513], [3.161, 2.822, 1.006], [2.327, 13.744, 8.384], [2.173, 7.496, 7.123], [1.278, 9.134, 12.96]], "Te": [[9.111, 13.369, 14.323], [3.6, 3.904, 12.774], [2.926, 1.654, 3.857], [10.663, 7.901, 5.072], [1.89, 9.377, 1.209], [5.167, 9.26, 0.528], [0.82, 13.401, 1.205], [0.052, 12.07, 9.963], [12.527, 9.915, 2.985], [8.743, 11.656, 2.088], [8.364, 13.985, 7.828], [3.635, 5.291, 2.09], [8.705, 9.53, 12.463], [5.939, 11.37, 9.475], [9.378, 1.681, 6.274], [7.479, 10.258, 5.898], [6.936, 1.145, 2.95], [6.539, 4.096, 10.005], [9.096, 8.21, 2.131], [10.73, 13.89, 10.181], [0.454, 3.255, 0.529], [11.993, 8.815, 10.162], [12.048, 6.304, 0.399], [1.106, 6.408, 12.894], [9.873, 5.602, 11.474], [2.909, 11.353, 12.026], [13.38, 4.46, 4.296], [6.993, 5.703, 14.101], [0.439, 1.51, 8.832], [9.28, 2.204, 12.366], [0.185, 13.346, 5.485], [4.679, 0.751, 8.045], [11.383, 1.382, 1.49], [1.18, 9.684, 8.067], [6.193, 3.771, 6.019], [9.387, 4.099, 3.619], [13.068, 3.488, 11.789], [1.868, 0.751, 12.408], [4.766, 12.053, 3.154], [1.013, 5.404, 8.113], [7.929, 7.638, 8.534], [4.433, 7.636, 11.101], [11.666, 11.079, 6.835], [5.088, 14.208, 14.163], [6.745, 7.09, 3.968], [13.302, 10.403, 13.252], [3.611, 4.549, 9.238], [11.393, 5.229, 7.699], [10.766, 0.052, 4.571]]}}, "structure_relaxed_by_dft": {"cubic_cell_side_angstrom": 14.474, "positions_angstrom": {"As": [[4.656, 7.736, 7.621], [3.631, 9.061, 4.027], [12.34, 13.943, 12.418], [13.011, 0.423, 7.056], [7.187, 12.929, 10.929], [1.691, 7.59, 4.746], [2.573, 11.281, 4.33], [10.889, 3.469, 10.577], [1.916, 3.46, 5.777], [5.509, 0.164, 11.543], [4.899, 13.686, 5.456], [3.655, 11.866, 6.57]], "Ge": [[6.409, 3.371, 12.81], [11.297, 5.945, 3.175], [13.611, 2.44, 2.642], [11.853, 1.708, 13.411], [2.932, 5.481, 4.651], [3.374, 13.598, 10.748], [12.398, 12.949, 8.507], [8.439, 13.823, 3.75], [0.504, 0.517, 3.497], [12.949, 6.944, 6.264], [3.95, 3.111, 7.213], [12.993, 6.281, 12.275], [5.061, 6.138, 5.736], [0.445, 5.996, 1.251], [13.069, 9.049, 7.743], [6.763, 4.728, 2.528], [7.161, 11.709, 13.195], [4.377, 6.4, 13.744], [14.221, 11.134, 1.378], [5.363, 9.918, 12.016], [10.473, 7.037, 9.405], [7.237, 1.031, 0.124], [11.49, 9.031, 0.679], [4.891, 9.705, 6.099], [7.669, 8.437, 14.44], [8.823, 5.926, 5.663], [7.248, 12.996, 5.811], [14.298, 14.393, 11.06], [7.106, 6.605, 11.029], [8.357, 10.406, 8.666], [3.571, 11.551, 0.414], [3.293, 2.734, 1.143], [2.255, 13.791, 8.352], [2.211, 7.632, 7.128], [1.242, 9.201, 13.203]], "Te": [[9.111, 13.514, 14.358], [3.786, 3.759, 12.974], [2.831, 1.642, 4.038], [10.666, 7.968, 5.105], [1.79, 9.445, 1.374], [5.198, 9.173, 0.52], [0.776, 13.604, 1.257], [14.391, 12.045, 9.949], [12.551, 10.009, 3.011], [8.774, 11.858, 2.101], [8.407, 14.096, 7.907], [3.622, 5.266, 2.15], [8.815, 9.608, 12.389], [5.827, 11.17, 9.464], [9.183, 1.788, 6.311], [7.536, 10.361, 5.935], [6.933, 1.222, 2.756], [6.615, 4.058, 10.162], [9.198, 8.394, 2.071], [10.754, 14.004, 10.283], [0.58, 3.235, 0.567], [12.091, 8.92, 10.208], [12.2, 6.241, 0.418], [1.262, 6.418, 13.13], [10.025, 5.698, 11.612], [2.907, 11.195, 11.98], [13.475, 4.507, 4.263], [7.252, 5.724, 14.273], [0.233, 1.436, 8.864], [9.447, 2.242, 12.482], [14.316, 13.315, 5.391], [4.607, 0.714, 8.044], [11.421, 1.499, 1.529], [1.123, 9.884, 7.829], [6.222, 3.842, 6.105], [9.384, 4.117, 3.653], [13.247, 3.501, 11.959], [1.902, 0.648, 12.33], [4.711, 12.164, 3.079], [1.079, 5.615, 8.293], [8.031, 7.679, 8.538], [4.497, 7.499, 11.176], [11.578, 11.078, 6.87], [4.961, 14.141, 14.086], [6.784, 7.111, 3.985], [13.487, 10.812, 13.345], [3.632, 4.626, 9.315], [11.51, 5.275, 7.814], [10.747, 0.262, 4.626]]}}, "run_times": ["melt and quench on a learned NEP in LAMMPS, and an anneal on PET-MAD-S 1.6, 6 runs (96 to 104 atoms): 912 to 1,028 s each on 4 vCPUs (AMD EPYC).", "r²SCAN+rVV10 relaxation in VASP, 6 runs (96 to 104 atoms): 619 to 1,237 s each on 16 vCPUs (AMD EPYC, Intel Xeon).", "r²SCAN response to a field in VASP, 3 runs (96 to 104 atoms): 2,269 to 2,852 s each on 16 vCPUs (AMD EPYC).", "r²SCAN+rVV10 force constants in VASP, 3 runs (96 to 104 atoms): 563 to 886 s each on 16 vCPUs (AMD EPYC, Intel Xeon).", "r²SCAN+rVV10 elastic constants in VASP, 6 runs (96 to 104 atoms): 794 to 1,702 s each on 16 vCPUs (AMD EPYC, Intel Xeon).", "HSE06 levels in VASP, 4 runs (96 to 104 atoms): 142 to 658 s each on 16 vCPUs (AMD EPYC).", "r²SCAN optical spectrum in VASP, 4 runs (96 to 104 atoms): 584 to 922 s each on 16 vCPUs (AMD EPYC, Intel Xeon).", "r²SCAN response to a field in VASP, with no result: 10,704 s on 16 vCPUs (AMD EPYC)."]}